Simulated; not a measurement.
{"formula": "TlCr3O8", "space_group": "C2/m", "property": "effective masses", "method": {"name": "r²SCAN+U without spin–orbit coupling or phonons, as the bare bands' conductivity masses, averaged over each edge's carriers at 300 K", "program": "The DFT code and BoltzTraP2 26.3.1"}, "notes": ["A carrier's mass is the harmonic mean over directions.", "The distance to the next band is the least at one k-point, among the states within 0.1 eV of the edge.", "The masses are averaged over magnetic domains.", "The moments are held in their order, which a real crystal may have lost at 300 K. Another order, even of nearly the same energy, can halve or double a heavy mass.", "These masses can depend strongly on the U, and with the same U two codes differed by a quarter in one of our tests. Real carriers in such a crystal may hop as small polarons, which are left out.", "The remaining notes are on the crystal's structure and ground state.", "In our tests on oxides, the gap in r²SCAN with a U missed measured ones by 0.5 eV on average, and was about as often too wide as too narrow.", "r²SCAN+U can choose the wrong magnetic order, or give one to a crystal that really has none."], "caution": "Some of these results are doubtful; see the notes after them.", "values": {"electron_mass_mₑ": 4.5, "electron_masses_by_direction_mₑ": {"along b": 2.2, "at 15° from a": 7.9, "at 15° from the normal to the ab plane": 12}, "electron_density_of_states_mass_mₑ": 8.0, "effective_density_of_conduction_states_at_300_K_per_cm3": 5.7e+20, "distance_to_the_next_conduction_band_of_its_spin_eV": 0.04, "hole_mass_mₑ": 7.0, "hole_masses_by_direction_mₑ": {"at 4° from c": 3.2, "along b": 11, "at 4° from the normal to the bc plane": 38}, "hole_density_of_states_mass_mₑ": 7.7, "effective_density_of_valence_states_at_300_K_per_cm3": 5.4e+20, "distance_to_the_next_valence_band_of_its_spin_eV": 0.04}, "structure": {"cell": {"a": 8.621, "b": 5.455, "c": 7.803, "beta": 95.6}, "sites": [["Tl", "2a", 0, 0, 0], ["Cr", "2c", 0, 0, 0.5], ["Cr", "4i", 0.3749, 0, 0.7005], ["O", "4i", 0.2243, 0, 0.5558], ["O", "4i", 0.3235, 0, 0.892], ["O", "8j", 0.0182, 0.249, 0.3228]], "relaxed_in": "r²SCAN+U (U = 1 eV on Cr)", "starting_structure": "a calculated one from the Materials Project"}, "ground_state": {"method": "r²SCAN+U", "program": "dft", "energy_above_hull_meV_per_atom": 0, "magnetic_order": "antiferromagnetic"}, "notes_on_the_results": {"notes": ["The magnetic cell is twice as large as the crystal's primitive cell. That folds the bands, so the next band can be the same one, brought from another wavevector."], "on_the_method": {"known_error": "We have no test on magnets or on bands as narrow as its electrons' and holes', whose masses depend strongly on the functional and the U, and whose real carriers often hop as small polarons."}}, "run_times": {"this_property": ["r²SCAN+U single point with band energies, 5 runs (24 atoms, 120 k-points, spin-polarised): from 46 s (bands at 74 k-points) to 2.2 min (bands at 320 k-points) on 16 vCPUs, summing to 8.1 min.", "BoltzTraP2, band interpolation and Boltzmann transport (24 atoms, 16 bands, 591 irreducible k-points): 10 s on 4 vCPUs (Intel Xeon).", "Together these used 2.2 vCPU-hours."]}}